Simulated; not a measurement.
{"formula": "IrPdZnIn", "space_group": "Pmmm", "property": "orbital make-up of the electronic states", "method": {"name": "r²SCAN, with Löwdin's projections of the states", "program": "our DFT code", "known_error": "In our tests on 61 crystals, our DFT code and VASP agreed within 0.05 eV on a centre and 1 point on a share nine times in ten, but another choice of orbitals often changes a share by 10 to 60% of itself, and typically moves a centre by 0.1 eV, or by 0.3 for an early metal's d and 0.7 for a metal's p."}, "notes": ["Our DFT code projects the states on free atoms' orbitals, made orthogonal by Löwdin's method, and our own script averages over energy, so counts and shares are approximate.", "A shell's centre is the mean energy of the middle 80% of its filled states, over all its element's atoms, and its marks are the means around their 10% and 90% points. Its count includes its share of the bonds, so a formally empty shell has one too.", "In our tests against measurement (in arXiv:1505.05245 and arXiv:2007.11150), r²SCAN put the d states of Zn and Cd 1.6 to 3.2 eV too high.", "Energies are from the Fermi level, and states are counted down to −12 eV, or −17 for Zn 3d, In 5s and In 5p. A shell may have gaps between its marks, so its centre is a mean and needn't be a level. Weight in a distant band can pull a mark far out, and the centre too.", "Densities of states are of both spins, and are converged to about 5%, except beside narrow peaks and in dips. Those at the Fermi level are averaged over about 0.1 eV, so beside a steep edge they take in its tail.", "The rest of the states lies in shells that aren't named, such as most elements' outer s, or in no orbital, as between the atoms. Most metals' empty p shells aren't projected on, so their neighbours' counts and shares take in part of that weight.", "These states are calculated without spin–orbit coupling, which would split In 5p and Ir 5d."], "caution": "The crystal's structure or ground state is in some doubt; see the notes after the results.", "values": {"filled_shells": {"Ir 5d": {"electrons_per_atom": 8.4, "centre_eV": -2.49, "lower_mark_eV": -5.0, "upper_mark_eV": -1.0}, "Pd 4d": {"electrons_per_atom": 9.4, "centre_eV": -3.44, "lower_mark_eV": -5.3, "upper_mark_eV": -1.8}, "Zn 3d": {"electrons_per_atom": 10.0, "centre_eV": -7.43, "lower_mark_eV": -7.7, "upper_mark_eV": -6.8}, "In 5s": {"electrons_per_atom": 1.1, "centre_eV": -7.05, "lower_mark_eV": -9.4, "upper_mark_eV": -2.7}, "In 5p": {"electrons_per_atom": 2.3, "centre_eV": -4.42, "lower_mark_eV": -7.8, "upper_mark_eV": -1.3}}, "states_at_the_fermi_level_per_eV_per_atom": 0.26, "mean_states_per_eV_per_atom_in_ranges_from_the_fermi_level": {"−1.5 to 0 eV": 0.47, "−0.3 to 0 eV": 0.26, "0 to 0.3 eV": 0.26, "0 to 1.5 eV": 0.34}, "shares_at_the_fermi_level_percent": {"Ir 5d": 47, "In 5p": 19, "Pd 4d": 8, "In 5s": 4, "Zn 3d": 1, "the rest": 21}, "states_at_the_fermi_level_per_eV_per_atom_of_its_element": {"Ir 5d": 0.48, "Pd 4d": 0.083, "Zn 3d": 0.01, "In 5s": 0.045, "In 5p": 0.2}}, "structure": {"cell": {"a": 3.478, "b": 4.2, "c": 4.226}, "sites": [["Ir", "1a", 0, 0, 0], ["Pd", "1g", 0, 0.5, 0.5], ["Zn", "1f", 0.5, 0.5, 0], ["In", "1d", 0.5, 0, 0.5]], "relaxed_in": "r²SCAN", "starting_structure": "a calculated one from the Alexandria database"}, "ground_state": {"method": "r²SCAN", "program": "our DFT code", "energy_above_hull_meV_per_atom": 66, "magnetic_order": "none"}, "notes_on_the_results": {"notes": ["Within 1.5 eV of the Fermi level the density of states, per eV and atom and averaged over about 0.1 eV, is highest (1.21) at the lower end of that range. Within 1.5 eV of the Fermi level it is lowest (0.24) at −0.10 eV.", "The remaining notes are on the crystal's structure and ground state.", "Started from a learned potential's guess instead, DFT relaxes the crystal into another form, with space group Pmmm and 15.46 Å³ per atom, which is 11 meV per atom lower, and which the energy above the hull doesn't count."]}, "run_times": {"this_property": ["Our DFT code, r²SCAN single point with density of states (4 atoms, 810 k-points, 4,864-point k-mesh for the density of states): 72 s on 4 vCPUs (Intel Xeon)."]}}